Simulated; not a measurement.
{"formula": "CaHfN2", "space_group": "R-3m", "property": "lattice thermal conductivity", "of": {"temperature_K": 600}, "method": {"name": "the phonons' Boltzmann equation with three-phonon, four-phonon and isotope scattering, and wave-like tunnelling between branches, on forces from r²SCAN", "program": "The DFT code, phono3py 4.13 and FourPhonon 1.3, with our own scripts for the force constants", "known_error": "In our test of r²SCAN near 300 K on 7 crystals with such strongly damped phonons, it was typically a factor of 1.4 from the measured value, and mostly too low."}, "notes": ["The crystal is taken as perfectly ordered, and any mixing of its elements on one kind of site, as in a solid solution, would usually lower the conductivity, and greatly if their masses differ widely.", "The conductivity is a mean over directions, for the perfect lattice as it is at 0 K, whether or not that survives to this temperature.", "The force constants were fitted to the forces in 108 randomly displaced supercells, with Born charges found by perturbation theory with r²SCAN.", "The strongest bonds set the cubic forces' share, which says little of a loosely held atom.", "The carriers' medians are weighted by the heat that each mode carries, and that of the free path needn't be the product of the other two. These medians follow whichever modes still carry the heat, so more scattering can raise them.", "Branches are counted from the lowest at each wavevector.", "The phonons' mesh has 3,969 wavevectors, and a listed mode's share of the heat is that of all its equivalent wavevectors together. The modes nearest Γ also stand for the longer waves that the mesh misses, so their shares, and those of the lowest frequencies, depend on the mesh.", "Tunnelling between branches is in the conductivity, and is left out of the shares of the heat and of the medians.", "The grains' walls are taken to scatter every phonon. The values by axis within one grain have the bulk crystal's tunnelling.", "Wavevectors q are in the reciprocal axes of the conventional cell.", "The values leave out spin–orbit coupling."], "caution": "Some of these results are doubtful; see the notes after them.", "structure": {"cell": {"a": 3.279, "c": 16.746}, "sites": [["Ca", "3a", 0, 0, 0], ["Hf", "3b", 0, 0, 0.5], ["N", "6c", 0, 0, 0.2376]], "relaxed_in": "r²SCAN", "starting_structure": "a calculated one from the Materials Project"}, "values": {"conductivity_W_per_m_K": 6.6, "conductivity_by_axis_W_per_m_K": {"a": 7.7, "b": 7.7, "c": 4.6}, "isotopically_pure_conductivity_W_per_m_K": 6.7, "conductivity_in_100_nm_grains_W_per_m_K": 5.0, "conductivity_by_axis_within_one_100_nm_grain_W_per_m_K": {"a": 6.2, "b": 6.2, "c": 2.7}, "frequency_below_which_heat_is_carried_in_100_nm_grains_cm-1": {"50%": 142, "90%": 322}, "percent_of_heat_by_the_lowest_three_branches_in_100_nm_grains": 63, "lattice_thermal_diffusivity_mm2_per_s": 2.2, "isochoric_heat_capacity_MJ_per_m3_K": 2.99, "heat_carriers": {"median_free_path_nm": 10, "median_speed_km_per_s": 3.5, "median_lifetime_ps": 3.3, "percent_of_heat_capacity_that_carries_half_the_heat": 2.0}, "frequency_below_which_heat_is_carried_cm-1": {"50%": 111, "90%": 300}, "percent_of_heat_by_frequency_cm-1": {"0 to 50": 25, "50 to 100": 20, "100 to 150": 19, "150 to 200": 10, "200 to 250": 9, "250 to 300": 6, "300 to 350": 3, "350 to 400": 2, "over 400": 4}, "percent_of_heat_by_branch": {"1": 8, "2": 29, "3": 35, "4": 7, "5": 8, "6": 6, "7 to 12": 7}, "modes_that_carry_the_most_heat": [{"branch": 3, "at": "q = (0, 0, 1/3)", "equivalent_wavevectors": 2, "frequency_cm-1": 45, "speed_km_per_s": 6.6, "lifetime_ps": 90, "percent_of_heat": 5.8}, {"branch": 3, "at": "q = (1/21, 0, 0)", "equivalent_wavevectors": 6, "frequency_cm-1": 38, "speed_km_per_s": 6.8, "lifetime_ps": 40, "percent_of_heat": 5.8}, {"branch": 2, "at": "q = (0, 1/21, 1/3)", "equivalent_wavevectors": 6, "frequency_cm-1": 38, "speed_km_per_s": 4.1, "lifetime_ps": 55, "percent_of_heat": 3.0}, {"branch": 2, "at": "q = (1/21, 0, 0)", "equivalent_wavevectors": 6, "frequency_cm-1": 24, "speed_km_per_s": 4.1, "lifetime_ps": 36, "percent_of_heat": 1.9}, {"branch": 3, "at": "q = (0, 1/21, 1/3)", "equivalent_wavevectors": 6, "frequency_cm-1": 56, "speed_km_per_s": 6.1, "lifetime_ps": 14, "percent_of_heat": 1.7}, {"branch": 2, "at": "q = (1/21, 0, 1/3)", "equivalent_wavevectors": 6, "frequency_cm-1": 37, "speed_km_per_s": 4.1, "lifetime_ps": 29, "percent_of_heat": 1.6}, {"branch": 1, "at": "q = (1/21, 0, 1/3)", "equivalent_wavevectors": 6, "frequency_cm-1": 34, "speed_km_per_s": 3.5, "lifetime_ps": 38, "percent_of_heat": 1.5}, {"branch": 2, "at": "q = (1/21, 1/21, 1/3)", "equivalent_wavevectors": 12, "frequency_cm-1": 49, "speed_km_per_s": 3.9, "lifetime_ps": 20, "percent_of_heat": 1.5}], "heat_capacity_weighted_anharmonic_linewidth_percent_of_frequency": 5.0, "cubic_forces_at_classical_thermal_displacements_percent_of_harmonic": 17, "four_phonon_percent_of_heat_carrying_phonons_scattering": 14, "tunnelling_percent_of_conductivity": 5}, "ground_state": {"method": "r²SCAN", "program": "dft", "energy_above_hull_meV_per_atom": 0, "magnetic_order": "none"}, "notes_on_the_results": {"notes": ["The conductivity would be 17% higher without four-phonon scattering, and 1% lower in the relaxation-time approximation.", "Our own correction for the longest sound waves, which phono3py's mesh samples poorly, gives 10% of the conductivity.", "Tunnelling isn't calculated again for the mean values without four-phonon scattering, with one isotope of each element and in grains, but is held at 0.36 W/(m K).", "By the fitted force constants, the lowest optical mode at Γ is 130 cm⁻¹, moving the atoms mostly perpendicular to c, with 49% of its kinetic energy on Ca, 27% on Hf and 23% on N; and the lowest mode of the waves that double the cell, at q = (0, 0, 3/2), is 62 cm⁻¹, moving the atoms mostly perpendicular to c, with 98% of its kinetic energy on Hf.", "At 600 K its phonons are strongly damped. Heat then also shifts their frequencies, which is left out, and can change the value by a third or more.", "A separate calculation of its harmonic spectrum, by frozen waves, found no imaginary mode at its own wavevectors.", "The remaining notes are on the crystal's structure and ground state.", "At its size, the gap in r²SCAN is typically 20 to 40% too narrow, by our tests, and can be under half the real one."]}, "run_times": {"this_property": ["Drawing of randomly displaced supercells: 1 s on 4 vCPUs (Intel Xeon).", "r²SCAN single point, 108 runs: from 10 s (16 atoms, 3×3×3 k-mesh) to 37 s (32 atoms, 18 k-points) on 4 vCPUs, summing to 39 min.", "r²SCAN single point, 4 runs (32 atoms): from 16 s (32 k-points) to 23 s (36 k-points) on 16 vCPUs (AMD EPYC), summing to 81 s.", "r²SCAN DFPT permittivity and Born charges with their ground state (4 atoms, 256 k-points, 864-point k-mesh for the density and further k-points of its own for the field's response): 62 s on 4 vCPUs (AMD EPYC).", "phono3py and FourPhonon, phonon Boltzmann transport with three-phonon scattering and randomly sampled four-phonon processes, after a fit of force constants to given forces (4 atoms, 3,969 three-phonon q-points): 3.2 min on 16 vCPUs (Intel Xeon).", "Together these used 3.9 vCPU-hours."]}}